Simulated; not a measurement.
{"formula": "GeSi", "space_group": "F-43m", "property": "Raman spectrum", "method": {"name": "harmonic modes at Γ, from force constants, Born charges and Raman tensors by perturbation theory in r²SCAN, with Placzek's formula for a powder's areas at 532 nm and 300 K, off resonance", "program": "The DFT code, with our own scripts for the modes, their symmetries and their areas", "known_error": "In our tests on 40 insulators, half of 110 measured Raman lines were met within 1.4%, and nine in ten within 7%; the line of largest area was the one that is measured strongest in 8 of 10 crystals (whose spectra we took from memory), and no efficiency was set against a measured one."}, "notes": ["Polar modes are given at their transverse frequencies, with only the Raman area that is scattered within about 15 cm⁻¹ of those. Their longitudinal and oblique waves scatter at other frequencies, and are left out of the lines, the total and the shares."], "caution": "Some of these results are doubtful; see the notes after them.", "structure": {"cell": {"a": 5.545}, "sites": [["Ge", "4a", 0, 0, 0], ["Si", "4c", 0.25, 0.25, 0.25]], "relaxed_in": "r²SCAN", "starting_structure": "a calculated one from the Materials Project"}, "values": {"lines_allowed_by_symmetry": 1, "strongest_line_cm-1": 416, "strongest_line_percent_of_area": 100, "strongest_line_efficiency_1e-9_per_cm_per_sr": 11000, "total_efficiency_1e-9_per_cm_per_sr": 11000, "lines": [{"frequency_cm-1": 416, "symmetry": "T2", "area_percent_of_strongest": 100, "kinetic_energy_and_motion": "Si 72%, Ge 28%"}], "optical_modes_by_where_symmetry_allows_them": {"Raman and infrared": "T2"}, "mean_electronic_permittivity": 12.95}, "ground_state": {"method": "r²SCAN", "program": "dft", "energy_above_hull_meV_per_atom": 13, "magnetic_order": "none"}, "notes_on_the_results": {"notes": ["With a least direct gap of only 2.15 eV in r²SCAN, the Raman strengths are rough, and in our test a gap of 1.2 eV gave ZnO the wrong strongest line. They grow fast as a gap narrows, so any error in the gap shows in them, and a laser of 2.33 eV that is near the real gap, or above it, gives other strengths, by resonance.", "A separate calculation of its harmonic spectrum, by frozen waves, found no imaginary mode at its own wavevectors.", "The remaining notes are on the crystal's structure and ground state.", "At its size, the gap in r²SCAN is typically 20 to 40% too narrow, by our tests, and can be under half the real one."]}, "run_times": {"this_property": ["r²SCAN DFPT Γ-point phonons, permittivity and Born charges with their ground state (2 atoms, 7×7×7 k-mesh, 10×10×10 k-mesh for the density and further k-points of its own for the field's response): 12 s on 4 vCPUs (Intel Xeon 6975P-C).", "r²SCAN DFPT Raman tensors and χ⁽²⁾ with their ground state (2 atoms, 6×6×6 k-mesh, 11×11×11 k-mesh for the density and further k-points of its own for the field's response): 17 s on 16 vCPUs (AMD EPYC).", "Together these used 5.3 vCPU-minutes."]}}